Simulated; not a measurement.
{"step": "cyclo[CH(SiI)CHCHCHCH]* → cyclo[CH(Si)CHCHCHCH]* + I*", "face": "TaSi₂(10-12)", "about": "Part of a network of reactions for the thermal atomic layer deposition of TaSi2 on itself. The slab was cut from the crystal at rev-vdW-DF2's lattice (a = 4.800, c = 6.586 Å), and is 7.6 Å thick, with its lowest 52% of atoms held and Si outermost. In rev-vdW-DF2 it had the lowest surface energy of 24 endings of 6 low-index faces that aren't polar, each in its smallest cell, at chemical potentials midway between those of the film's equilibria with its two neighbouring solids. In rev-vdW-DF2's tests of this slab with Cl, CO and an adatom, a finer k-mesh than the energies' moved an energy of adsorption by up to 0.009 eV (0.6%), a wider cell (where the site was the same) by 0.01 eV (0.7%), and more held layers by 0.06 eV (3.8%), where the percentages are of those energies' mean size.", "method": "Plane-wave PAW DFT in our DFT code. rev-vdW-DF2 made the structures and vibrations, from starts that learned potentials proposed, and r²SCAN+rVV10, optB88-vdW and RPBE are single points on those structures. optB88-vdW is close kin to rev-vdW-DF2, so their agreement shows little, and RPBE has no dispersion, so it binds large fragments too weakly. A star marks what is adsorbed. Each fragment is alone in its cell on a clean face, where a film that grows is crowded and rough. Energies are electronic, with no zero-point energy unless they say so. The slab is Ta27Si60, with its lowest 45 atoms held, in a cell of 1.53 nm² by 25 Å, with a dipole correction. Its k-mesh is 2×2 shifted for structures and 3×3 shifted for energies, which are extrapolated from a Gaussian smearing of 0.2 eV. Each energy had a search for lower electronic states. rev-vdW-DF2's also tested for a magnet, and the other methods have spin only where it found one. Wavenumbers are with the slab held still, so by the reduced mass the stretch of a bond to one of its atoms is too low, by up to about half where that atom is much the lighter. Reactants and products are each at their lowest found, and apart, from runs that aren't among those timed here. Atoms count as bonded within 1.22 times the sum of their covalent radii plus 0.1 Å, and hollows of different stacking aren't told apart.", "search": "The learned potential PET-MAD began 18 scans and 40 guesses with the bonds half made, and refined the lowest, which it also tried at 24 other places. Another learned potential climbed from 32 copies of the lowest tops. DFT tried 2 of the lowest paths, and a lower one may exist. Moves between sites and conformers are taken to be faster than the step. One calculator jumped between all these structures, which is the likely cause of any warning on its trajectory's energy.", "known_errors": ["Against 15 barriers of small molecules on Ru, Rh, Ir and NiAl, derived from measurements (three are those of functionals that match molecular beams, one of them RPBE), the mean absolute error was 0.41 eV (46% of the mean size) in rev-vdW-DF2, 0.50 (55%) in r²SCAN+rVV10, 0.35 (39%) in optB88-vdW and 0.16 (18%) in RPBE. On average rev-vdW-DF2 put the 7 from the gas 0.56 eV (77%) too low, the 5 splittings on the surface 0.29 eV (31%) too low and the 3 recombinations 0.28 eV (22%) too high. In rev-vdW-DF2, 29 differences between them of over 0.2 eV (0.87 on average) were 58% off, and 86% had the right sign. So rev-vdW-DF2 missed our pass mark (0.2 eV and 25%, with differences under 50% off and 85% right in sign). RPBE met it. Trends between faces are barely tested. No measured case had a halogen, a precursor or a large ligand, or was on Mo or a silicide.", "A random 162 steps were searched again on PET-MAD alone, about three times as hard and from another seed. In rev-vdW-DF2 its top was over 0.1 eV lower (about 14% of a typical barrier) in 24, and that much higher in 11. Only 10 of the lower ones were converged saddles that lead to the products, and those were at most 0.5 eV lower.", "As a test of the program alone, VASP made r²SCAN+rVV10 single points on the same structures for 1099 steps of smaller fragments without spin. Its barriers differed from our DFT code's by a mean 0.004 eV (0.6% of their mean size), and by at most 0.03."], "outcome": "The top is a saddle that was converged on DFT's forces, with a negative curvature along its mode. DFT relaxations from its two sides gave the structures before and after it. Those could stop at 0.05 eV/Å, so either may be a shelf and no true minimum. The I–Si distance is already 3.23 Å in the minimum before this saddle, which is past what counts as a bond. DFT also followed that first stretch, and its top lies 0.04 eV lower in rev-vdW-DF2, though that is no converged saddle.", "top_above_the_reactants_eV": {"rev-vdW-DF2": 0.1, "r²SCAN+rVV10": 0.06, "optB88-vdW": 0.12, "RPBE": 0.28, "range": "0.22 eV, 157% of their mean size (0.06 eV without RPBE)"}, "reaction_energy_eV": {"rev-vdW-DF2": -0.7, "r²SCAN+rVV10": -0.68, "optB88-vdW": -0.67, "RPBE": -0.54, "range": "0.16 eV, 25% of their mean size (0.03 eV without RPBE)", "signs": "agree"}, "rates": {"about": "By transition-state theory, at kT/h over the highest in free energy of the top and the two sides, with no tunnelling, diffusion or count of equivalent paths. Where two fragments meet, a constant is per site, and is to be multiplied by both coverages. The adsorbate's atoms vibrate harmonically on a rigid slab, with imaginary modes and those under 50 cm⁻¹ raised to that, which understates the entropy of what is loosely bound.", "°C": [200, 300, 400], "forward": {"rev-vdW-DF2_zero_point_change_to_the_top_eV": -0.01, "rev-vdW-DF2_prefactor_over_the_top_at_300_°C_per_s": "1.5e+12", "log10_rate_constant_per_s": {"rev-vdW-DF2": [11.1, 11.3, 11.5], "r²SCAN+rVV10": [11.6, 11.7, 11.8], "optB88-vdW": [10.9, 11.2, 11.3], "RPBE": [9.3, 9.8, 10.2], "range": [2.3, 1.9, 1.6], "range_without_RPBE": [0.7, 0.5, 0.5]}}, "backward": {"rev-vdW-DF2_zero_point_change_to_the_top_eV": 0.0, "rev-vdW-DF2_prefactor_over_the_top_at_300_°C_per_s": "2.5e+12", "log10_rate_constant_per_s": {"rev-vdW-DF2": [3.9, 5.4, 6.4], "r²SCAN+rVV10": [4.6, 6.0, 6.9], "optB88-vdW": [4.0, 5.5, 6.5], "RPBE": [3.8, 5.3, 6.3], "range": [0.8, 0.7, 0.6], "range_without_RPBE": [0.7, 0.6, 0.5]}}}, "in_rev-vdW-DF2": {"apart": {"cyclo[CH(SiI)CHCHCHCH]*": "I to 1 Si; Si to 2 Si and 2 Ta; C to 1 Si (×2); C to 1 Ta", "I*": "I to 1 Si and 2 Ta", "cyclo[CH(Si)CHCHCHCH]*": "Si to 3 Si and 2 Ta; C to 1 Si (×2)"}, "along_the_path": {"before": {"eV_against_the_top_on_the_structures_mesh": -0.04, "parting_I1–Si2_Å": 3.23, "bonded": "I to 1 Si and 1 Ta; Si to 3 Si and 2 Ta; C to 1 Si (×2)"}, "top": {"eV_against_the_top_on_the_structures_mesh": 0.0, "parting_I1–Si2_Å": 3.61, "bonded": "I to 1 Si; Si to 3 Si and 2 Ta; C to 1 Si (×2)"}, "after": {"eV_against_the_top_on_the_structures_mesh": -0.05, "parting_I1–Si2_Å": 4.14, "bonded": "I to 1 Si; Si to 2 Si and 2 Ta; C to 1 Si (×2)"}}, "at_the_top": {"bonds_to_the_slab_Å": {"I1–Si(s)": [2.59], "Si2–Si(s)": [2.47, 2.87, 2.92], "Si2–Ta(s)": [2.49, 2.58], "C5–Si(s)": [1.97], "C11–Si(s)": [1.94]}, "own_bonds_Å": {"Si2–C3": 1.96, "C3–C5": 1.55, "C5–C7": 1.5, "C7–C9": 1.37, "C3–C11": 1.55, "C9–C11": 1.5}, "bader_charge_e": -1.76, "bader_charges_e": {"I1": -0.41, "Si2": 0.38, "C3": -0.56, "C5": -0.55, "C7": -0.12, "C9": -0.13, "C11": -0.58}, "work_function_eV": {"clean": 4.94, "with_it": 4.45}, "d_band_centre_of_the_bonded_atoms_when_clean_eV": 0.62, "largest_move_of_a_slab_atom_Å": 0.24, "wavenumbers_cm-1": "12i 41 107 131 135 200 227 251 292 335 373 494 591 642 715 723 755 850 863 899 953 960 986 1005 1053 1076 1136 1215 1221 1294 1500 2962 2980 2989 3099 3117", "structure_Å": "I1 0.00 0.00 1.87; Si2 0.34 -3.45 0.85; C3 -1.13 -3.95 2.06; H4 -0.95 -3.68 3.11; C5 -1.31 -5.48 1.87; H6 -0.84 -6.10 2.64; C7 -2.79 -5.67 1.70; H8 -3.29 -6.64 1.78; C9 -3.42 -4.48 1.48; H10 -4.50 -4.34 1.36; C11 -2.45 -3.34 1.51; H12 -2.79 -2.45 2.07; Si(s) 1.01 0.66 -0.43; Ta(s) 0.09 -1.90 -1.20; Ta(s) 1.53 -4.85 -0.82; Si(s) -2.19 -2.83 -0.35; Si(s) 2.46 -2.44 0.10; Si(s) -0.74 -6.05 0.08"}}, "notes_on_the_results": {"doubts": ["I* moves an atom of the slab by 1.39 Å, so it doesn't simply lie on the face as that was cut."]}, "run_times": ["a search for a fragment's poses with the learned potential PET-MAD (99 atoms): 870 s on 16 vCPUs (AMD EPYC).", "a search for a step's saddles with the learned potential PET-MAD (99 atoms): 562 s on 16 vCPUs (AMD EPYC).", "rev-vdW-DF2 search for a saddle and its ends in our DFT code, with the learned potential PET-MAD choosing the steps, 2 runs (99 atoms): 458 to 1,494 s each on 16 vCPUs (AMD EPYC, Intel Xeon).", "rev-vdW-DF2 relaxation of a slab in our DFT code (87 atoms): 36 s on 16 vCPUs (AMD EPYC).", "rev-vdW-DF2 single point on a slab in our DFT code, with a search for lower electronic states, 3 runs (87 to 99 atoms): 24 to 441 s each on 16 vCPUs (AMD EPYC).", "r²SCAN+rVV10 single point on a slab in our DFT code, with a search for lower electronic states, 2 runs (87 to 99 atoms): 135 to 756 s each on 16 vCPUs (AMD EPYC, Intel Xeon).", "optB88-vdW single point on a slab in our DFT code, with a search for lower electronic states, 2 runs (87 to 99 atoms): 43 to 240 s each on 16 vCPUs (AMD EPYC, Intel Xeon).", "RPBE single point on a slab in our DFT code, with a search for lower electronic states, 2 runs (87 to 99 atoms): 48 to 190 s each on 16 vCPUs (AMD EPYC, Intel Xeon).", "searches for saddles and their ends with a learned potential, and not DFT (99 atoms): 23 s on one shared H100.", "rev-vdW-DF2 force constants of an adsorbate by finite differences in our DFT code, 2 runs (99 atoms): 737 to 992 s each on 16 vCPUs (AMD EPYC)."]}